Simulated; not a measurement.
{"formula": "V4O3F9", "space_group": "P1", "property": "band gap", "method": {"name": "HSE06, without phonons or spin–orbit coupling", "program": "dft", "known_error": "In our tests on seven magnetic oxides of Ti or V, HSE06's gap was 0.9 to 2.2 eV wider than the measured one."}, "notes": ["The least direct gap is taken within one spin.", "HSE06 can hold up moments and open a false gap in a compound that is really a metal, as many with one d electron or a mixed valence are.", "Coordinates of k are in the reciprocal axes of the conventional cell.", "The remaining notes are on the crystal's structure and ground state.", "r²SCAN+U can choose the wrong magnetic order, or give one to a crystal that really has none."], "caution": "The crystal's structure or ground state is in some doubt; see the notes after the results.", "values": {"band_gap_eV": 2.22, "gap_type": "indirect", "valence_top_at": "zone-boundary point k = (0, 0.5, 0.5)", "conduction_bottom_at": "zone-boundary point k = (0, 0, 0.5)", "least_direct_gap_eV": 2.36, "least_direct_gap_at": "zone-boundary point k = (0.5, 0, 0)", "sizes_of_the_largest_moments_within_atomic_spheres_μB": {"V": 1.44, "O": 0.17}}, "structure": {"cell": {"a": 5.133, "b": 5.284, "c": 17.05, "alpha": 83.16, "beta": 81.38, "gamma": 61.2}, "sites": [["V", "1a", 0, 0, 0], ["V", "1a", 0.0985, 0.1162, 0.6219], ["V", "1a", 0.2347, 0.2981, 0.2486], ["V", "1a", 0.3578, 0.4171, 0.8783], ["V", "1a", 0.4715, 0.5254, 0.5003], ["V", "1a", 0.5667, 0.6566, 0.1251], ["V", "1a", 0.7471, 0.7857, 0.7478], ["V", "1a", 0.8443, 0.9311, 0.3798], ["O", "1a", 0.1942, 0.8552, 0.5629], ["O", "1a", 0.2524, 0.8364, 0.084], ["O", "1a", 0.2576, 0.6934, 0.9338], ["O", "1a", 0.4224, 0.4714, 0.2107], ["O", "1a", 0.7502, 0.1956, 0.437], ["O", "1a", 0.9267, 0.9678, 0.7109], ["F", "1a", -0.0015, 0.449, 0.6877], ["F", "1a", 0.0144, 0.0659, 0.2877], ["F", "1a", 0.2102, 0.2149, 0.9613], ["F", "1a", 0.2443, 0.682, 0.4107], ["F", "1a", 0.2467, 0.3295, 0.5409], ["F", "1a", 0.4481, 0.0782, 0.816], ["F", "1a", 0.4568, 0.1038, 0.3388], ["F", "1a", 0.4773, 0.9395, 0.6654], ["F", "1a", 0.5097, 0.9498, 0.192], ["F", "1a", 0.5175, 0.56, 0.7861], ["F", "1a", 0.6995, 0.72, 0.4612], ["F", "1a", 0.7008, 0.3673, 0.5892], ["F", "1a", 0.7122, 0.3201, 0.0615], ["F", "1a", 0.7497, 0.1788, 0.9094], ["F", "1a", 0.7809, 0.7983, 0.0407], ["F", "1a", 0.9366, 0.5914, 0.3156], ["F", "1a", 0.9699, 0.5861, 0.8366], ["F", "1a", 0.971, 0.432, 0.1664]], "relaxed_in": "r²SCAN+U (U = 1 eV on V)", "starting_structure": "a calculated one from the Materials Project"}, "ground_state": {"method": "r²SCAN+U", "program": "dft", "energy_above_hull_meV_per_atom": 2, "band_gap_eV": 0.96, "magnetic_order": "ferromagnetic", "kind_of_order_is_decided_in_this_method": false}, "notes_on_the_results": {"notes": ["Both edges belong to the majority spin.", "The remaining notes are on the crystal's structure and ground state.", "The magnetic order is undecided, since the lowest states are too close to rank with confidence."]}, "run_times": {"this_property": ["HSE06 single point with band energies (32 atoms, 16 k-points, bands at 6 k-points, spin-polarised): 3.6 min on 16 vCPUs (Intel Xeon)."]}}